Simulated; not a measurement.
{"series": "Splitting the dimer of MMe2(OAc), in the gas", "what_changes": "the central atom, M", "about": "These values are gathered from the members' own records, and the series may have further members that aren't given here. A pair of members is compared in the methods that have both. The methods disagree on it if two put it in opposite orders, each by more than any stated margin, and it's otherwise too close to tell if one is within that margin. Signs are counted likewise. A percentage is null where the mean size is within the margin. Agreement between methods doesn't show that they're right.", "quantities": [{"quantity": "the reaction's enthalpy at 298 K, in kJ/mol", "methods_and_checks": ["Single points, in Gaussian bases, on PBE0-D3(BJ) structures, with shared vibrational and spin–orbit terms. CCSD(T) is in a triple-zeta basis, with MP2's correction to quadruple zeta. A member may never have been made. The check that follows covers only the members that are marked as within it. On 20 measured enthalpies of splitting dimers (halides of Li, Na, K, Al, Ga, In, Sn and Fe, and Al2Me6), ωB97M-V is off by a mean of 5 kJ/mol (3.1%), and passes the marks that were set beforehand."], "members": [{"member": "BMe2(OAc)", "note": "The dimer is bridged by 2 OAc.", "ωB97M-V": 59.7, "PBE0-D3(BJ)": 58.1, "r²SCAN-D4": 59.9, "ωB97M(2)": 53.9, "CCSD(T)": 58.0}, {"member": "AlMe2(OAc)", "note": "The dimer is bridged by 2 OAc.", "ωB97M-V": 120.5, "PBE0-D3(BJ)": 121.1, "r²SCAN-D4": 122.8, "ωB97M(2)": 111.8, "CCSD(T)": 118.3}, {"member": "GaMe2(OAc)", "note": "The dimer is bridged by 2 OAc.", "ωB97M-V": 80.9, "PBE0-D3(BJ)": 76.7, "r²SCAN-D4": 78.0, "ωB97M(2)": 75.1, "CCSD(T)": 79.0}, {"member": "InMe2(OAc)", "note": "The dimer is bridged by 2 OAc.", "ωB97M-V": 90.9, "PBE0-D3(BJ)": 84.3, "r²SCAN-D4": 87.1, "ωB97M(2)": 86.8, "CCSD(T)": 90.3}], "agreement": {"margin": 4.0, "all methods": {"on_each_member's_sign": {"agree": 4, "disagree": 0}, "on_each_pair's_order": {"agree": 6, "disagree": 0}}, "PBE0-D3(BJ) against ωB97M-V": {"on_each_member's_sign": {"agree": 4, "disagree": 0}, "on_each_pair's_order": {"agree": 6, "disagree": 0}, "mean_difference": -2.95, "mean_absolute_difference_as_percent_of_the_mean_size": 3.7, "mean_absolute_difference_in_changes_between_members_as_percent_of_their_mean_size": 12.6}, "r²SCAN-D4 against ωB97M-V": {"on_each_member's_sign": {"agree": 4, "disagree": 0}, "on_each_pair's_order": {"agree": 6, "disagree": 0}, "mean_difference": -1.05, "mean_absolute_difference_as_percent_of_the_mean_size": 2.6, "mean_absolute_difference_in_changes_between_members_as_percent_of_their_mean_size": 11.1}, "ωB97M(2) against ωB97M-V": {"on_each_member's_sign": {"agree": 4, "disagree": 0}, "on_each_pair's_order": {"agree": 6, "disagree": 0}, "mean_difference": -6.1, "mean_absolute_difference_as_percent_of_the_mean_size": 6.9, "mean_absolute_difference_in_changes_between_members_as_percent_of_their_mean_size": 7.2}, "CCSD(T) against ωB97M-V": {"on_each_member's_sign": {"agree": 4, "disagree": 0}, "on_each_pair's_order": {"agree": 6, "disagree": 0}, "mean_difference": -1.6, "mean_absolute_difference_as_percent_of_the_mean_size": 1.8, "mean_absolute_difference_in_changes_between_members_as_percent_of_their_mean_size": 2.6}}}]}